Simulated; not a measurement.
{"formula": "SrCu2P4", "space_group": "Fddd", "property": "band gap", "method": {"name": "HSE06, without phonons or spin–orbit coupling", "program": "dft", "known_error": "In our tests HSE06 closed several narrow gaps, of up to 0.3 eV, and an optical one of 0.75 eV. A zero can also be false where the real crystal has a lower symmetry."}, "values": {"band_gap_eV": 0.0}, "structure": {"origin_choice": 2, "cell": {"a": 5.341, "b": 9.871, "c": 19.217}, "sites": [["Sr", "8a", 0.125, 0.125, 0.125], ["Cu", "16g", 0.125, 0.125, 0.5015], ["P", "32h", 0.0547, 0.3121, 0.5721]], "relaxed_in": "r²SCAN", "starting_structure": "a calculated one, made by putting other elements into a structure from the Materials Project or the Crystallography Open Database and relaxing it with the learned potential PET-OMat"}, "ground_state": {"method": "r²SCAN", "program": "dft", "energy_above_hull_meV_per_atom": 0, "band_gap_eV": 0.0, "magnetic_order": "none"}, "notes_on_the_results": {"notes": ["The valence and conduction bands overlap, by at least 0.21 eV."]}, "run_times": {"this_property": ["HSE06 single point with band energies (14 atoms, 75 k-points, bands at 6 k-points): 34 s on 16 vCPUs (AMD EPYC)."]}}